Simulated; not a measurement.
{"formula": "La12Ni6Sb", "space_group": "Im-3", "property": "orbital make-up of the electronic states", "method": {"name": "r²SCAN, with Löwdin's projections of the states", "program": "our DFT code", "known_error": "In our tests on 61 crystals, our DFT code and VASP agreed within 0.05 eV on a centre and 1 point on a share nine times in ten, but another choice of orbitals often changes a share by 10 to 60% of itself, and typically moves a centre by 0.1 eV, or by 0.3 for an early metal's d and 0.7 for a metal's p."}, "notes": ["Our DFT code projects the states on free atoms' orbitals, made orthogonal by Löwdin's method, and our own script averages over energy, so counts and shares are approximate.", "A shell's centre is the mean energy of the middle 80% of its filled states, over all its element's atoms, and its marks are the means around their 10% and 90% points. Its count includes its share of the bonds, so a formally empty shell has one too.", "Energies are from the Fermi level, and states are counted down to −12 eV, or −17 for La 5d, Sb 5s and Sb 5p. A shell may have gaps between its marks, so its centre is a mean and needn't be a level. Weight in a distant band can pull a mark far out, and the centre too.", "Densities of states are of both spins, and are converged to about 5%, except beside narrow peaks and in dips. Those at the Fermi level are averaged over about 0.1 eV, so beside a steep edge they take in its tail.", "The rest of the states lies in shells that aren't named, such as most elements' outer s, or in no orbital, as between the atoms. Most metals' empty p shells aren't projected on, so their neighbours' counts and shares take in part of that weight.", "The d shell of La is wide enough to take in part of the neighbours' states, so its weight in the filled states and at the Fermi level can be too high.", "The f shell of La is empty in the free atom, so its count is mixed in from other states, and its weight in the filled states and at the Fermi level depends much on the projection.", "These states are calculated without spin–orbit coupling, which would split Sb 5p."], "values": {"filled_shells": {"La 5d": {"electrons_per_atom": 2.3, "centre_eV": -1.65, "lower_mark_eV": -3.2, "upper_mark_eV": -0.2}, "La 4f": {"electrons_per_atom": 0.2, "centre_eV": -1.48, "lower_mark_eV": -2.8, "upper_mark_eV": -0.2}, "Ni 3d": {"electrons_per_atom": 8.8, "centre_eV": -2.14, "lower_mark_eV": -2.7, "upper_mark_eV": -1.4}, "Sb 5s": {"electrons_per_atom": 1.6, "centre_eV": -9.41, "lower_mark_eV": -9.4, "upper_mark_eV": -8.5}, "Sb 5p": {"electrons_per_atom": 3.8, "centre_eV": -2.69, "lower_mark_eV": -3.3, "upper_mark_eV": -1.3}}, "states_at_the_fermi_level_per_eV_per_atom": 1.18, "mean_states_per_eV_per_atom_in_ranges_from_the_fermi_level": {"−1.5 to 0 eV": 0.9, "−0.3 to 0 eV": 0.87, "0 to 0.3 eV": 1.25, "0 to 1.5 eV": 1.29}, "shares_at_the_fermi_level_percent": {"La 5d": 68, "Ni 3d": 8, "La 4f": 7, "Sb 5p": 1, "the rest": 16}, "states_at_the_fermi_level_per_eV_per_atom_of_its_element": {"La 5d": 1.27, "La 4f": 0.13, "Ni 3d": 0.28, "Sb 5s": 0.046, "Sb 5p": 0.3}}, "structure": {"cell": {"a": 10.244}, "sites": [["La", "24g", 0, 0.1816, 0.3132], ["Ni", "12e", 0.1245, 0, 0.5], ["Sb", "2a", 0, 0, 0]], "relaxed_in": "r²SCAN", "starting_structure": "a calculated one from the Alexandria database"}, "ground_state": {"method": "r²SCAN", "program": "our DFT code", "energy_above_hull_meV_per_atom": 12, "magnetic_order": "none"}, "notes_on_the_results": {"notes": ["Within 1.5 eV of the Fermi level the density of states, per eV and atom and averaged over about 0.1 eV, is highest (1.75) at the upper end of that range. Within 1.5 eV of the Fermi level it is lowest (0.62) at −0.40 eV."]}, "run_times": {"this_property": ["Our DFT code, r²SCAN single point with density of states (19 atoms, 5×5×5 k-mesh, 9×9×9 k-mesh for the density of states): 32 s on 16 vCPUs (AMD EPYC)."]}}